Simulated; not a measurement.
{"film": "amorphous In–Ga–Zn oxide (In:Ga:Zn = 4:2:3)", "defect": "one added H", "method": "Plane-wave PAW DFT in VASP 6.6.1, with the potentials In_d, Ga_d_GW, Zn, O and H, at 450 eV, in a periodic amorphous cell of about 72 metal atoms, made self-consistent at the one k-point (¼, ¼, ¼). Each run begins with a rough one in PBEsol, which in a charged cell gives a BRMIX warning, as it starts from neutral atoms. Every run is a single point at a structure that r²SCAN relaxed in our DFT code, in a cell that a learned potential had quenched. A defect's structure is a minimum from a search about one site. It needn't be the lowest there, nor its charge the stable one. The cell has one defect for about 100 O, and a uniform background cancels any charge. Its O are matched to the perfect film's by the least movement, which also names any vacant site, and a distance from the defect is from the nearest of that site and its H. r²SCAN and LAK are meta-GGAs, and HSE06 is a screened hybrid. A shift is a core electron's binding energy, as XPS sees it, less its element's mean in the perfect cell. An initial-state shift has no hole, and is that of the depth of r²SCAN's 1s level, for the metals too. A shift with the hole comes from the cost in total energy of taking an electron from one atom's O 1s, In 3d, Ga 2p or Zn 2p shell and out of the cell, while the valence electrons relax, without spin, and the atoms and the other core electrons are held. That cost less the 1s level's depth is set against its mean over eight O, or two atoms of that metal, drawn at random from the perfect cell, and the difference is added to the initial-state shift. A defect's cell is aligned with the perfect one on the levels of the half of the atoms that lie furthest from the defect. The atoms described are any hydroxyl's O, the nearest metal to any H on metal and, where electrons are trapped, the nearby metal or pair of metals whose spheres gain most s electrons in r²SCAN. Beside an H, those must also match the metals that hold the electrons in our DFT code. If that leaves no O or no metal, the most changed one is added, which is that within 4 Å whose 1s level the defect moves most, up or down. In, Ga and Zn count as bonded to O within 2.65, 2.35 and 2.5 Å, and to H within 2.45, 2.2 and 2.25, and H to O within 1.3.", "film's_making": "The film is modelled by 6 cubic, periodic and stoichiometric cells of 168 atoms, with no surface and no hydrogen of their own. A learned potential cooled each from a melt, at 10 K/ps from 1,900 to 700 K, at no pressure. 2 more of this film's cells were dropped for beginning to crystallise. r²SCAN relaxed the cells to zero pressure, though a cube keeps a shear stress of about 1 GPa, and aged them: it put a vacancy (neutral, and +2) or a proton at each O, or a hydride beside each metal atom, relaxed, undid that and relaxed again, and kept any form that was over 0.04 eV lower with no O–O or metal–metal bond. A wider search can still find lower ones. A sputtered or ALD film isn't made so, and its structure may differ.", "known_errors": "An initial-state shift can have the wrong sign beside a defect: in our first 450 or so defects, r²SCAN's hole added 0.4 to 1.0 eV at a hydroxyl, and took 0.3 to 1.0 eV from a metal with trapped electrons, 0.2 ± 0.1 from a hydride's metal and 0.1 ± 0.2 from an O beside a vacancy. Beside a charged defect that was alone, with no free carriers, the shifts would be roughly 0.2 eV higher for each positive charge and lower for each negative one, which can be 100% of them, and that isn't added. The few drawn atoms leave the zero of the shifts with a hole unsure by about 0.04 eV, or 8% of a shift of 0.5 eV. In five defects' cells, a cutoff of 600 eV or four k-points moved r²SCAN's shifts by at most 0.01 eV, or 2% of their mean size. Between gases, such shifts were within about 5% of those of PySCF with all electrons, though each metal had only two or three gases. No larger cell was tried, and no second code has repeated a film.", "lab_check": "Against hydroxyls' measured O 1s shifts in eight crystalline hydroxides and oxyhydroxides, r²SCAN's were 14% (0.16 eV) off on average, mostly too small, which passes our bar of 25%. LAK's and HSE06's were 12% off. In amorphous InGaZnO₄, ZnGa₂O₄ and ZnAl₂O₄, seven separations of O 1s from a metal's line, less the same in that metal's own oxide, were 92% (0.23 eV) off in r²SCAN, which misses that bar, though the sources themselves scatter by 0.1 to 0.3 eV. The shifts of metal–metal bonds in GaSe and InSe had the right sign and were 33% too small, but are too few for a test. No shift at a vacancy or a hydride was checked.", "series": "XPS shifts: added H atoms in amorphous In–Ga–Zn oxide (In:Ga:Zn = 4:2:3)", "cell": {"name": "cell 5, site 96", "atoms_with_no_defect": "In32 Ga16 Zn24 O96", "side_Å": 12.91, "film's_density_g/cm³": 6.04}, "charge": "−1", "hydrogen_is": "H on metal", "atoms_within_4_Å_of_the_defect_or_described_below,_by_their_numbers_in_this_cell,_xyz_in_Å": "H 168: 0.00 0.00 0.00; Ga 45: 1.32 0.07 -0.90; Zn 68: -1.39 1.07 -0.87; O 164: -0.87 -0.32 -2.15; O 107: 2.31 -0.68 0.53; O 114: -0.62 2.56 0.35; O 98: -0.90 0.18 2.51; In 16: 1.19 -0.16 2.42; O 122: 1.65 1.81 -1.43; Zn 59: -0.55 -2.18 -1.96; O 78: -2.90 0.81 0.39; O 80: 1.00 -2.19 2.18; O 133: 2.20 -0.74 -2.31; Zn 63: 1.89 -2.69 0.54; O 96: 1.82 1.87 2.10; In 6: -1.88 1.99 1.97; O 92: 0.38 -3.35 -0.66; Zn 56: 0.44 2.57 -2.68; O 106: -2.92 -2.32 0.65; Ga 34: -3.61 -0.71 1.16", "about_this_form": ["This form came from a search for H on metal, which usually isn't the lowest at this charge: in r²SCAN a hydroxyl beside a metal–metal bond is often lower."], "atoms": [{"line": "O 1s of atom 164", "is": "the most changed O within 4 Å", "neighbours_(and_how_many_O_each_metal_has)": "Zn at 1.88 Å (4 O), Zn at 1.90 Å (4 O), Zn at 1.95 Å (4 O)", "from_the_defect_Å": 2.34, "in_the_perfect_film": "Ga at 1.97 Å (4 O), Zn at 1.99 Å (4 O), Zn at 1.99 Å (4 O), Zn at 2.11 Å (4 O)", "moved_from_there_Å": 0.54, "initial-state_shift_in_r²SCAN_eV": -0.08, "of_which_the_change_from_the_perfect_film_eV": -1.49, "shift_with_the_hole_eV": {"r²SCAN": -0.16, "LAK": -0.2, "HSE06": -0.21}}, {"line": "Ga 2p of atom 45", "is": "the nearest metal to an H on metal", "neighbours": "O at 1.85, 1.85 and 1.89 Å; H at 1.60 Å; nearest metal Zn at 2.89 Å", "from_the_defect_Å": 1.6, "in_the_perfect_film": "O at 1.81, 1.82, 1.84 and 1.97 Å; nearest metal Zn at 3.07 Å", "moved_from_there_Å": 0.3, "initial-state_shift_in_r²SCAN_eV": -0.06, "of_which_the_change_from_the_perfect_film_eV": -0.27, "shift_with_the_hole_eV": {"r²SCAN": -0.25, "LAK": -0.26, "HSE06": -0.27}}], "other_atoms_within_4_Å": {"columns": "the atom (and its neighbours), its distance from the defect in Å, its initial-state shift in r²SCAN, and the change in that from the perfect film, in eV", "rows": ["Zn 68 (4 O and 1 H, was 4 O) 1.96 0.37 -0.29", "O 107 (InGaZn2) 2.46 -0.29 -0.52", "O 114 (In3Zn) 2.65 -0.47 -0.17", "O 98 (In2Ga) 2.67 -0.49 -0.14", "In 16 (6 O) 2.70 -0.22 0.01", "O 122 (InGaZn) 2.84 -0.06 -0.21", "Zn 59 (4 O) 2.99 0.08 -0.44", "O 78 (InGaZn2) 3.03 0.03 -0.06", "O 80 (In2Zn) 3.25 -0.78 -0.15", "O 133 (In2Ga) 3.27 -0.15 -0.06", "Zn 63 (5 O) 3.33 -0.52 -0.19", "O 96 (In2Ga) 3.35 -0.26 0.03", "In 6 (6 O) 3.37 -0.01 -0.07", "O 92 (In2Zn2) 3.44 -0.20 -0.10", "Zn 56 (4 O) 3.75 0.44 -0.04", "O 106 (GaZn2) 3.78 -0.43 -0.02", "Ga 34 (4 O) 3.86 -0.65 -0.03"]}, "initial-state_shifts_in_r²SCAN_of_the_cell's_96_O": {"mean_change_from_the_perfect_film_of_the_11_within_4_Å_eV": -0.26, "greatest_eV": {"here": 0.82, "at_the_same_sites_in_the_perfect_film": 1.41}, "number_over_+0.8_eV": {"here": 1, "at_the_same_sites_in_the_perfect_film": 3}}, "rough_addition_to_the_shifts_beside_the_defect_if_it_were_alone,_with_no_background_or_free_carriers,_as_a_point_charge_in_the_film's_calculated_static_permittivity_eV": -0.2, "mean_seconds_for_one_hole_on_16_vCPUs,_with_the_last_two_starting_from_r²SCAN's_orbitals": {"the start in PBEsol": 286, "r²SCAN": 524, "LAK": 708, "HSE06": 2948}, "run_times": ["r²SCAN ground state, with core levels and field gradients, in VASP, 2 runs (168 to 169 atoms): 657 to 836 s each on 16 vCPUs (AMD EPYC).", "single points with a core hole in r²SCAN, then LAK, then HSE06, in VASP, 2 runs (169 atoms): 4,253 to 4,684 s each on 16 vCPUs (AMD EPYC, Intel Xeon).", "LAK ground state, with core levels and field gradients, in VASP (169 atoms): 1,133 s on 16 vCPUs (AMD EPYC).", "HSE06 ground state, with core levels and field gradients, in VASP (169 atoms): 4,082 s on 16 vCPUs (AMD EPYC)."]}